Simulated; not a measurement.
{"formula": "Y4PtSe2S", "space_group": "P2/m", "property": "orbital make-up of the electronic states", "method": {"name": "r²SCAN, with Löwdin's projections of the states", "program": "our DFT code", "known_error": "In our tests on 61 crystals, our DFT code and VASP agreed within 0.05 eV on a centre and 1 point on a share nine times in ten, but another choice of orbitals often changes a share by 10 to 60% of itself, and typically moves a centre by 0.1 eV, or by 0.3 for an early metal's d and 0.7 for a metal's p."}, "notes": ["Our DFT code projects the states on free atoms' orbitals, made orthogonal by Löwdin's method, and our own script averages over energy, so counts and shares are approximate.", "A shell's centre is the mean energy of the middle 80% of its filled states, over all its element's atoms, and its marks are the means around their 10% and 90% points. Its count includes its share of the bonds, so a formally empty shell has one too.", "Energies are from the Fermi level, and states are counted down to −12 eV, or −17 for Y 4d, Se 4p and S 3p. A shell may have gaps between its marks, so its centre is a mean and needn't be a level. Weight in a distant band can pull a mark far out, and the centre too.", "Densities of states are of both spins, and are converged to about 5%, except beside narrow peaks and in dips. Those at the Fermi level are averaged over about 0.1 eV, so beside a steep edge they take in its tail.", "The rest of the states lies in shells that aren't named, such as most elements' outer s, or in no orbital, as between the atoms. Most metals' empty p shells aren't projected on, so their neighbours' counts and shares take in part of that weight.", "The d shell of Y is wide enough to take in part of the neighbours' states, so its weight in the filled states and at the Fermi level can be too high.", "These states are calculated without spin–orbit coupling, which would split Pt 5d and Se 4p."], "structure": {"cell": {"a": 7.087, "b": 3.983, "c": 7.128, "beta": 109.24}, "sites": [["Y", "2m", 0.254, 0, 0.7645], ["Y", "2n", 0.2368, 0.5, 0.2298], ["Pt", "1a", 0, 0, 0], ["Se", "1f", 0, 0.5, 0.5], ["Se", "1g", 0.5, 0, 0.5], ["S", "1e", 0.5, 0.5, 0]], "relaxed_in": "r²SCAN", "starting_structure": "a calculated one from the Alexandria database"}, "values": {"filled_shells": {"Y 4d": {"electrons_per_atom": 2.1, "centre_eV": -3.22, "lower_mark_eV": null, "upper_mark_eV": -0.3}, "Pt 5d": {"electrons_per_atom": 8.9, "centre_eV": -3.74, "lower_mark_eV": -4.5, "upper_mark_eV": -3.3}, "Se 4p": {"electrons_per_atom": 4.7, "centre_eV": -4.6, "lower_mark_eV": -5.8, "upper_mark_eV": -3.4}, "S 3p": {"electrons_per_atom": 4.7, "centre_eV": -5.11, "lower_mark_eV": -6.0, "upper_mark_eV": -4.0}}, "states_at_the_fermi_level_per_eV_per_atom": 0.5, "mean_states_per_eV_per_atom_in_ranges_from_the_fermi_level": {"−1.5 to 0 eV": 0.33, "−0.3 to 0 eV": 0.54, "0 to 0.3 eV": 0.58, "0 to 1.5 eV": 0.46}, "shares_at_the_fermi_level_percent": {"Y 4d": 76, "Se 4p": 5, "Pt 5d": 3, "S 3p": 1, "the rest": 16}, "states_at_the_fermi_level_per_eV_per_atom_of_its_element": {"Y 4d": 0.75, "Pt 5d": 0.11, "Se 4p": 0.093, "S 3p": 0.049}}, "ground_state": {"method": "r²SCAN", "program": "our DFT code", "energy_above_hull_meV_per_atom": 24, "magnetic_order": "none"}, "notes_on_the_results": {"notes": ["Part of Y 4d lies far down, among the s bands, which pull its lower mark down to −8.7 eV, so that isn't given as a value.", "Within 1.5 eV of the Fermi level the density of states, per eV and atom and averaged over about 0.1 eV, is highest (0.73) at −0.45 eV. It stays above half of that from −0.72 to +0.38 eV. Unaveraged, it is under 0.002, as in a gap or a very light band, from about −2.88 to −1.18 eV."]}, "run_times": {"this_property": ["Our DFT code, r²SCAN single point with density of states (8 atoms, 324 k-points, 1,700-point k-mesh for the density of states): 35 s on 16 vCPUs (AMD EPYC)."]}}